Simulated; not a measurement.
{"formula": "TiIr6Zn5", "space_group": "Immm", "property": "plasma frequency and Fermi velocity", "method": {"name": "r²SCAN", "program": "The DFT code and BoltzTraP2 26.3.1", "known_error": "In our tests on 28 metals, its plasma frequencies missed the measured ones by 13% in the median and were mostly too high, most of all in the magnets Fe and FeSn, at 1.7 and 2.6 times the measured."}, "notes": ["BoltzTraP2 interpolated the bands from 1455 irreducible k-points. The sums over the Fermi surface are at 300 K, without spin–orbit coupling. The plasma frequency is Drude's, unscreened. All electrons are taken to have one mean free path λ, which isn't calculated. Correlations that make electrons heavier are left out."], "structure": {"cell": {"a": 4.263, "b": 6.035, "c": 12.769}, "sites": [["Ti", "2a", 0, 0, 0], ["Ir", "4h", 0, 0.2446, 0.5], ["Ir", "8l", 0, 0.2527, 0.1671], ["Zn", "2d", 0.5, 0, 0.5], ["Zn", "4i", 0, 0, 0.3312], ["Zn", "4j", 0.5, 0, 0.1633]], "relaxed_in": "r²SCAN", "starting_structure": "a calculated one from the Alexandria database"}, "values": {"plasma_frequency_eV": 4.99, "rms_fermi_velocity_1e5_m_per_s": 6.16, "resistivity_times_mean_free_path_1e-16_ohm_m2": 13.1, "lowest_plasma_frequency_eV": 4.21, "highest_plasma_frequency_eV": 5.47, "resistivity_times_mean_free_path_along_best_axis_1e-16_ohm_m2": 11.6, "resistivity_times_mean_free_path_along_worst_axis_1e-16_ohm_m2": 17.1}, "ground_state": {"method": "r²SCAN", "program": "dft", "energy_above_hull_meV_per_atom": 39, "magnetic_order": "none"}, "notes_on_the_results": {"notes": ["The plasma frequency is 5.47 eV along a, 5.19 along b and 4.21 along c, with a root mean square of 4.99. On their own k-mesh, these sums have 0.34 states per eV and atom at the Fermi level.", "The resistivity times λ is 11.6 × 10⁻¹⁶ Ω m² along a, 11.9 along b and 17.1 along c, with a harmonic mean of 13.1."]}, "run_times": {"this_property": ["r²SCAN single point with band energies, 8 runs (12 atoms, 243 k-points): from 13 s (bands at 93 k-points) to 33 s (bands at 320 k-points) on 16 vCPUs (Intel Xeon), summing to 3.2 min.", "BoltzTraP2, band interpolation and Boltzmann transport, 4 runs (12 atoms, 8 bands): from 9 s (93 irreducible k-points) to 27 s (1,455 irreducible k-points) on 4 vCPUs (AMD EPYC), summing to 60 s.", "Together these used 55 vCPU-minutes."]}}